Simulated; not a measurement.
{"formula": "La2Pd8B", "space_group": "Amm2", "property": "electric field gradients and quadrupole couplings", "method": {"name": "r²SCAN", "program": "our DFT code", "known_error": "In our tests on 74 crystals, 83 quadrupole couplings of various elements lay typically 10% from the measured ones, and within 25% four times in five, though small ones can be far off."}, "notes": ["The gradients are for atoms at rest. Vzz is the tensor's principal value of largest size. A coupling is the size of eQVzz/h, for the isotope's tabulated quadrupole moment Q (Stone, IAEA, INDC(NDS)-0833, 2021). A site's number counts its element's sites in the structure's order."], "caution": "Some of these results are doubtful; see the notes after them.", "values": {"sites": {"La": {"Vzz_1e21_V_per_m2": -3.88, "asymmetry": 0.48, "isotope": "139La", "quadrupole_coupling_size_MHz": 19.3, "highest_NQR_line_MHz": 4.04}, "Pd1": {"Vzz_1e21_V_per_m2": 10.8, "asymmetry": 0.74, "isotope": "105Pd", "quadrupole_coupling_size_MHz": 172, "highest_NQR_line_MHz": 47.5}, "Pd2": {"Vzz_1e21_V_per_m2": -15.2, "asymmetry": 0.24, "isotope": "105Pd", "quadrupole_coupling_size_MHz": 242, "highest_NQR_line_MHz": 71.8}, "Pd3": {"Vzz_1e21_V_per_m2": -12.1, "asymmetry": 0.48, "isotope": "105Pd", "quadrupole_coupling_size_MHz": 192, "highest_NQR_line_MHz": 55.5}, "Pd4": {"Vzz_1e21_V_per_m2": 8.85, "asymmetry": 0.32, "isotope": "105Pd", "quadrupole_coupling_size_MHz": 141, "highest_NQR_line_MHz": 41.5}, "Pd5": {"Vzz_1e21_V_per_m2": -9.4, "asymmetry": 0.83, "isotope": "105Pd", "quadrupole_coupling_size_MHz": 150, "highest_NQR_line_MHz": 40.7}, "B": {"Vzz_1e21_V_per_m2": 0.96, "asymmetry": 0.74, "Vzz_axis": "along a", "isotope": "11B", "quadrupole_coupling_size_MHz": 0.939, "highest_NQR_line_MHz": 0.511}}}, "structure": {"cell": {"a": 4.349, "b": 16.891, "c": 5.316}, "sites": [["La", "4d", 0, 0.1223, 0], ["Pd", "2a", 0, 0, 0.4682], ["Pd", "2b", 0.5, 0, 0.883], ["Pd", "4d", 0, 0.197, 0.5001], ["Pd", "4e", 0.5, 0.1024, 0.4815], ["Pd", "4e", 0.5, 0.2467, 0.2371], ["B", "2b", 0.5, 0, 0.2779]], "relaxed_in": "r²SCAN", "starting_structure": "a calculated one, made by putting other elements into a structure from the Materials Project or the Crystallography Open Database and relaxing it with the learned potential PET-OMat"}, "ground_state": {"method": "r²SCAN", "program": "our DFT code", "energy_above_hull_meV_per_atom": 22, "magnetic_order": "none"}, "notes_on_the_results": {"notes": ["By Löwdin's projections, B's p orbital along the axis of Vzz holds 0.73 electrons, and the two across it 0.83 each on average. These counts move charge from anions to cations, so they compare only between sites with like neighbours, and to about 0.03 electron. In our tests an imbalance of under 0.2 electron followed the gradient poorly.", "The gradient at Pd1, Pd2, Pd3, Pd4 and Pd5 is what is left of large parts that cancel. In our repeats of gradients over 0.3 × 10²¹ V/m² that passed our other checks, our DFT code's and VASP's sizes differed by over a quarter at 3 of 36 sites of Pd and 12 of 55 of Pt.", "At La, Pd1, Pd2, Pd3, Pd4 and Pd5, a coarser mesh of k-points may change the gradient by up to a quarter, or by 0.04 × 10²¹ V/m² where it is small.", "Where the asymmetry is near 1, Vzz's sign and axis say little."]}, "run_times": {"this_property": ["Our DFT code, r²SCAN single point with electric field gradients (11 atoms, 960 k-points): 31 s on 16 vCPUs (AMD EPYC).", "Our DFT code, r²SCAN single point with electric field gradients (11 atoms, 448 k-points): 55 s on 4 vCPUs (AMD EPYC).", "Our DFT code, r²SCAN single point (11 atoms, 448 k-points): 85 s on 4 vCPUs (AMD EPYC).", "Together these used 18 vCPU-minutes."]}}